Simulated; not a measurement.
{"formula": "Sc6Ir2O", "space_group": "P2_1/c", "property": "Mössbauer parameters", "of": {"nucleus": "193Ir"}, "method": {"name": "r²SCAN", "program": "dft", "known_error": "These runs use's own PAW data, which differ from the ground state's."}, "notes": ["Spin–orbit coupling is left out, which can move the gradients at and beside Ir. In our tests it moved some heavy elements' by next to nothing, and Bi's in Bi₂Se₃ by over half."], "structure": {"cell": {"a": 6.105, "b": 6.496, "c": 10.368, "beta": 125.57}, "sites": [["Sc", "4e", 0.1594, 0.0332, 0.2503], ["Sc", "4e", 0.2349, 0.6932, 0.0508], ["Sc", "4e", 0.3563, 0.1815, 0.05], ["Ir", "4e", 0.2694, 0.0791, 0.7519], ["O", "2a", 0, 0, 0]], "relaxed_in": "r²SCAN", "starting_structure": "a calculated one from the Alexandria database"}, "values": {"sites": {"Ir": {"isomer_shift_mm_per_s": 2.6, "quadrupole_splitting_mm_per_s": -3.15, "Vzz_1e21_V_per_m2": -19.0, "asymmetry": 0.68, "Vzz_axis": "towards a neighbouring Sc"}}}, "ground_state": {"method": "r²SCAN", "program": "dft", "energy_above_hull_meV_per_atom": 35, "magnetic_order": "none"}, "notes_on_the_results": {"notes": ["The parameters are for atoms at rest. Velocities are for the γ ray of 73 keV. The splitting has the sign of eQVzz, for the ground level's tabulated quadrupole moment Q of +751 mb (Stone, IAEA, INDC(NDS)-0833, 2021).", "By Löwdin's projections in the DFT code, Ir's d orbitals hold 8.16 electrons, and dxy + dx²−y² − (dxz + dyz)/2 − dz² is 0.00, with z along the axis of Vzz. These counts move charge from anions to cations, so they compare only between sites with like neighbours, and to about 0.03 electron. A positive imbalance makes Vzz more positive, but uneven p orbitals, which aren't counted, often outweigh it.", "The isomer shift is against Ir metal, from the density at the nucleus by a straight line that is fitted to the measured shifts of 7 sites. So few sites make the known error itself unsure, and five of them are complex ions, which we calculated in salts of our own choice."]}, "run_times": {"this_property": ["r²SCAN single point with electric field gradients (18 atoms, 560 k-points): 56 s on 16 vCPUs (Intel Xeon).", "r²SCAN single point with electric field gradients on a coarser k-mesh as a check (18 atoms, 280 k-points): 98 s on 4 vCPUs (Intel Xeon).", "r²SCAN single point (18 atoms, 280 k-points): 32 s on 16 vCPUs (AMD EPYC).", "Together these used 30 vCPU-minutes."]}}